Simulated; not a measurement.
{"formula": "Na2CuAs", "space_group": "Cmcm", "property": "elastic stiffness", "method": {"name": "r²SCAN, from the stresses under strains of about 1% with the atoms relaxed, at 0 K", "program": "dft", "known_error": "In our tests of r²SCAN on semiconductors and insulators without moments, the bulk modulus was typically 6% from the measured one (167 crystals), and the shear modulus 4%, mostly too high (57)."}, "notes": ["The constants are the independent ones, in Voigt's notation, with x along a and y in the plane of a and b.", "The first three moduli are a polycrystal's, as Hill's means of Reuss's and Voigt's bounds, and they give the sound speeds and the Debye temperature. The hydrostatic bulk modulus is a single crystal's, in the limit of zero pressure. The minimum conductivity is Cahill's estimate of what vibrations alone would carry in the same solid fully disordered, at high temperature, and isn't the crystal's.", "An elastically stable crystal can still have unstable vibrations."], "structure": {"cell": {"a": 8.806, "b": 7.154, "c": 5.255}, "sites": [["Na", "8g", 0.1741, 0.3545, 0.25], ["Cu", "4a", 0, 0, 0], ["As", "4c", 0, 0.7324, 0.25]], "relaxed_in": "r²SCAN", "starting_structure": "a calculated one from the Materials Project"}, "values": {"bulk_modulus_GPa": 34.3, "shear_modulus_GPa": 21.1, "young_modulus_GPa": 52.5, "poisson_ratio": 0.24, "elastically_stable": true, "elastic_constants_GPa": {"C11": 72.4, "C12": 8.0, "C13": 7.6, "C22": 71.4, "C23": 34.0, "C33": 68.3, "C44": 39.3, "C55": 15.9, "C66": 9.9}, "density_g_per_cm3": 3.7, "hydrostatic_bulk_modulus_GPa": 34.0, "bulk_modulus_bounds_GPa": [34.0, 34.6], "shear_modulus_bounds_GPa": [18.3, 23.9], "universal_anisotropy_index": 1.5, "bulk_over_shear_modulus": 1.63, "young_moduli_along_x_y_z_GPa": [71.2, 54.2, 51.9], "linear_compressibilities_along_x_y_z_per_TPa": [11.9, 8.3, 9.18], "longitudinal_sound_speed_km_per_s": 4.11, "transverse_sound_speed_km_per_s": 2.39, "mean_sound_speed_km_per_s": 2.65, "debye_temperature_K": 287, "minimum_lattice_thermal_conductivity_W_per_m_K": 0.66}, "ground_state": {"method": "r²SCAN", "program": "dft", "energy_above_hull_meV_per_atom": 0, "magnetic_order": "none"}, "notes_on_the_results": {"notes": ["The remaining notes are on the crystal's structure and ground state.", "At its size, the gap in r²SCAN is typically 20 to 40% too narrow, by our tests, and can be under half the real one."]}, "run_times": {"this_property": ["r²SCAN relaxation in a fixed cell for the elastic constants, 4 runs (8 atoms, 288 k-points, 3 steps): 26 to 32 s each on 4 vCPUs, summing to 2.0 min.", "r²SCAN relaxation in a fixed cell for the elastic constants, 2 runs (8 atoms, 288 k-points, 3 steps): 7 to 12 s each on 16 vCPUs (AMD EPYC).", "Together these used 13 vCPU-minutes."]}}